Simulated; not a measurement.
{"formula": "C10H8O2", "space_group": "P-1", "property": "effective masses", "method": {"name": "r²SCAN+rVV10 without spin–orbit coupling or phonons, as the bare bands' conductivity masses, averaged over each edge's carriers at 300 K", "program": "The DFT code and BoltzTraP2 26.3.1"}, "notes": ["A carrier's mass is the harmonic mean over directions.", "The distance to the next band is the least at one k-point, among the states within 0.1 eV of the edge.", "A density-of-states mass gives the effective density of states at 300 K, and can lie under the conductivity mass where a band isn't parabolic.", "Coordinates of k are in the reciprocal axes of the conventional cell.", "The remaining notes are on the crystal's structure and ground state.", "In a crystal of molecules, the gap in r²SCAN+rVV10 was typically 35 to 45% narrower than by G₀W₀ in our tests."], "caution": "The crystal's structure or ground state is in some doubt; see the notes after the results.", "structure": {"cell": {"a": 4.1, "b": 10.025, "c": 9.87, "alpha": 67.47, "beta": 81.04, "gamma": 88.14}, "sites": [["C", "2i", 0.0066, 0.2831, 0.5078], ["C", "2i", 0.0733, 0.1826, 0.3177], ["C", "2i", 0.059, 0.8034, 0.9584], ["C", "2i", 0.1054, 0.7051, 0.7697], ["C", "2i", 0.1281, 0.178, 0.4548], ["C", "2i", 0.167, 0.605, 0.5795], ["C", "2i", 0.2255, 0.5964, 0.7185], ["C", "2i", 0.2302, 0.9424, 0.8763], ["C", "2i", 0.3741, 0.0578, 0.8136], ["C", "2i", 0.4151, 0.4775, 0.8051], ["H", "2i", 0.0501, 0.2782, 0.615], ["H", "2i", 0.1078, 0.7607, 0.0728], ["H", "2i", 0.2077, 0.1854, 0.0402], ["H", "2i", 0.1711, 0.0991, 0.2801], ["H", "2i", 0.2689, 0.0906, 0.5213], ["H", "2i", 0.2622, 0.521, 0.5421], ["H", "2i", 0.4973, 0.1613, 0.7608], ["H", "2i", 0.4623, 0.4773, 0.9121], ["O", "2i", 0.1749, 0.6935, 0.9035], ["O", "2i", 0.479, 0.6196, 0.2347]], "relaxed_in": "r²SCAN+rVV10", "starting_structure": "a measured one from the Crystallography Open Database"}, "values": {"electron_mass_mₑ": 11, "electron_masses_by_direction_mₑ": {"at 30° from [101]": 9.0, "at 22° from [10−1]": 11, "at 12° from [1−10]": 15}, "electron_density_of_states_mass_mₑ": 10, "effective_density_of_conduction_states_at_300_K_per_cm3": 7.9e+20, "conduction_bottom_at": "near k = (0.13, −0.08, 0.13)", "distance_to_the_next_conduction_band_eV": 0.01, "hole_mass_mₑ": 8.8, "hole_masses_by_direction_mₑ": {"at 8° from a": 6.2, "at 13° from [1−1−1]": 10, "at 20° from the normal to the ab plane": 13}, "hole_density_of_states_mass_mₑ": 6.5, "effective_density_of_valence_states_at_300_K_per_cm3": 4.1e+20, "valence_top_at": "zone-boundary point k = (0, 0.5, 0.5)", "distance_to_the_next_valence_band_eV": 0.0}, "ground_state": {"method": "r²SCAN+rVV10", "program": "dft", "energy_above_hull_meV_per_atom": 345, "magnetic_order": "none"}, "notes_on_the_results": {"notes": ["The remaining notes are on the crystal's structure and ground state.", "Its volume ends 10% smaller and its cell's a ends 8% shorter than in the measured structure from which it began. The calculation leaves out thermal and zero-point expansion."], "on_the_method": {"known_error": "We have no test on crystals of molecules or on bands as narrow as its electrons' and holes', whose masses depend strongly on the functional, and whose real carriers often hop as small polarons."}}, "run_times": {"this_property": ["r²SCAN+rVV10 single point with band energies, 6 runs (40 atoms, 30 k-points): from 4 s (bands at 41 k-points) to 34 s (bands at 320 k-points) on 16 vCPUs, summing to 83 s.", "BoltzTraP2, band interpolation and Boltzmann transport (40 atoms, 6 bands, 380 irreducible k-points): 8 s on 4 vCPUs (AMD EPYC).", "Together these used 23 vCPU-minutes."]}}